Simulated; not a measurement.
{"formula": "HfZrGa2", "space_group": "I4_1md", "property": "orbital make-up of the electronic states", "method": {"name": "r²SCAN, with Löwdin's projections of the states", "program": "our DFT code", "known_error": "In our tests on 61 crystals, our DFT code and VASP agreed within 0.05 eV on a centre and 1 point on a share nine times in ten, but another choice of orbitals often changes a share by 10 to 60% of itself, and typically moves a centre by 0.1 eV, or by 0.3 for an early metal's d and 0.7 for a metal's p."}, "notes": ["Our DFT code projects the states on free atoms' orbitals, made orthogonal by Löwdin's method, and our own script averages over energy, so counts and shares are approximate.", "A shell's centre is the mean energy of the middle 80% of its filled states, over all its element's atoms, and its marks are the means around their 10% and 90% points. Its count includes its share of the bonds, so a formally empty shell has one too.", "Energies are from the Fermi level, and states are counted down to −17 eV. A shell may have gaps between its marks, so its centre is a mean and needn't be a level. Weight in a distant band can pull a mark far out, and the centre too.", "Densities of states are of both spins, and are converged to about 5%, except beside narrow peaks and in dips. Those at the Fermi level are averaged over about 0.1 eV, so beside a steep edge they take in its tail.", "The rest of the states lies in shells that aren't named, such as most elements' outer s, or in no orbital, as between the atoms. Most metals' empty p shells aren't projected on, so their neighbours' counts and shares take in part of that weight.", "These states are calculated without spin–orbit coupling, which would split Hf 5d."], "values": {"filled_shells": {"Hf 5d": {"electrons_per_atom": 3.0, "centre_eV": -1.71, "lower_mark_eV": -5.7, "upper_mark_eV": -0.3}, "Zr 4d": {"electrons_per_atom": 3.0, "centre_eV": -1.61, "lower_mark_eV": -5.3, "upper_mark_eV": -0.3}, "Ga 4s": {"electrons_per_atom": 1.0, "centre_eV": -6.78, "lower_mark_eV": -9.2, "upper_mark_eV": -3.3}, "Ga 4p": {"electrons_per_atom": 2.4, "centre_eV": -2.57, "lower_mark_eV": -6.7, "upper_mark_eV": -0.8}}, "states_at_the_fermi_level_per_eV_per_atom": 0.43, "mean_states_per_eV_per_atom_in_ranges_from_the_fermi_level": {"−1.5 to 0 eV": 0.84, "−0.3 to 0 eV": 0.5, "0 to 0.3 eV": 0.5, "0 to 1.5 eV": 0.37}, "shares_at_the_fermi_level_percent": {"Zr 4d": 44, "Hf 5d": 41, "Ga 4p": 11, "the rest": 3}, "states_at_the_fermi_level_per_eV_per_atom_of_its_element": {"Hf 5d": 0.71, "Zr 4d": 0.76, "Ga 4s": 0.003, "Ga 4p": 0.095}}, "structure": {"cell": {"a": 3.847, "c": 20.332}, "sites": [["Hf", "4a", 0, 0, 0], ["Zr", "4a", 0, 0, 0.3948], ["Ga", "4a", 0, 0, 0.5325], ["Ga", "4a", 0, 0, 0.8622]], "relaxed_in": "r²SCAN", "starting_structure": "a calculated one from the Open Quantum Materials Database"}, "ground_state": {"method": "r²SCAN", "program": "our DFT code", "energy_above_hull_meV_per_atom": 0, "magnetic_order": "none"}, "notes_on_the_results": {"notes": ["Within 1.5 eV of the Fermi level the density of states, per eV and atom and averaged over about 0.1 eV, is highest (1.12) at the lower end of that range. Within 1.5 eV of the Fermi level it is lowest (0.18) at +1.20 eV."]}, "run_times": {"this_property": ["Our DFT code, r²SCAN single point with density of states (8 atoms, 9×9×9 k-mesh, 17×17×17 k-mesh for the density of states): 50 s on 16 vCPUs (AMD EPYC)."]}}